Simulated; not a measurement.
{"property": "how strain changes a point defect's energies", "host": "hcp Ru", "formula": "Ru", "defect": "Co on a site of Ru", "symbol": "Co_Ru", "method": "Plane-wave PAW DFT, in a supercell of 96 sites with 6×6×6 k-points, Methfessel–Paxton smearing of 0.2 eV and the defect's own symmetry, at 0 K and without vibrations, dispersion or spin–orbit coupling. It started on that site and was rattled and relaxed, and no other site was searched. PBEsol relaxed the atoms to 0.005 eV/Å without strain, and to 0.01 at each strain of the series. r²SCAN and RPBE each moved the atoms again, without strain. Each method has its own lattice and elastic constants, and its cutoff's middle is 390 eV in PBEsol, 570 eV in r²SCAN and 390 eV in RPBE. Each relaxed cell was searched for lower electronic states of that symmetry. A strained one starts from the unstrained structure and magnetic order, so another form may come lower under strain. Dipoles come from the stress less the perfect supercell's, averaged over the defect's own symmetry.", "known_error": "On about 4×4×4 k-points the main method (PBEsol, or RPBE in Fe, Co and Ni) missed 63 measured volumes of solutes and vacancies in elemental metals by just over 25% of their mean size on average, with every clear sign right, which narrowly fails a mark that was set beforehand. It was worst in iron and for both vacancies that were checked, whose contractions came out about twice the measured ones. No compound was checked. The series' departures from straight lines depend on the k-mesh, and are unsure.", "definitions": "Strain and stress are positive in tension. The conventional cell's a lies along x and its b in the plane of x and y, and tensors are listed as xx, yy, zz, yz, xz and xy. The elastic dipole is minus the formation energy's slope in the strain, with the atoms' chemical potentials fixed. The relaxation volume is that energy's slope in the pressure, where 1 Å³ is 6.24 meV/GPa. It's the crystal's change of volume at a fixed number of sites. An atom's listed neighbours are only its nearest, and may leave out bonds that are over about a tenth longer. Under biaxial strain the crystal is a film on the named plane with a free face, and under uniaxial stress a bar along the named direction with free sides, both by linear elasticity.", "notes": ["In this host the slopes under biaxial strain or uniaxial stress may depend on the k-mesh. In three of eight repeats on a finer k-mesh in non-cubic metals, a single defect's slope under biaxial strain or uniaxial stress moved by 12 to 17%, while its volume held."], "host_crystal": {"space_group": "P6_3/mmc", "a_b_c_Å": {"PBEsol": [2.691, 2.691, 4.247], "r²SCAN": [2.704, 2.704, 4.262], "RPBE": [2.734, 2.734, 4.312]}, "volume_per_atom_Å3": {"PBEsol": 13.32, "r²SCAN": 13.49, "RPBE": 13.96}, "bulk_modulus_GPa": {"PBEsol": 347, "r²SCAN": 338, "RPBE": 296}, "elastic_constants_in_PBEsol_GPa": {"C11": 630, "C12": 203, "C13": 189, "C33": 711, "C44": 209, "C66": 214}}, "structure_in_PBEsol": {"point_group_within_0.04_Å": "-6m2", "in_words": "One Co has 12 Ru at 2.61 to 2.67 Å, and lies on a site of Ru, which in the perfect crystal has 12 neighbours at a mean 2.66 Å.", "nearest_atoms_Å": ["Co 0.00 0.00 0.00", "Ru 1.33 -0.77 2.11", "Ru 1.33 -0.77 -2.11", "Ru 0.00 1.53 2.11", "Ru -1.33 -0.77 2.11", "Ru 0.00 1.53 -2.11", "Ru -1.33 -0.77 -2.11", "Ru -1.34 2.31 0.00", "Ru -2.67 0.00 0.00", "Ru 1.34 -2.31 0.00", "Ru 2.67 0.00 0.00", "Ru -1.34 -2.31 0.00", "Ru 1.34 2.31 0.00"]}, "change_in_the_cell's_moment_μB": {"PBEsol": 0.0, "r²SCAN": 1.4, "RPBE": 0.0}, "guest's_moment_μB": {"PBEsol": 0.0, "r²SCAN": 1.5, "RPBE": 0.0}, "Bader_charges_and_volumes_in_PBEsol": "Co +0.08 e and 10.6 Å³", "elastic_dipole_eV": {"PBEsol": [-6.1, -6.1, -6.6, 0.0, 0.0, 0.0], "r²SCAN": [-4.9, -4.9, -5.1, 0.0, 0.0, 0.0], "RPBE": [-5.1, -5.1, -5.5, 0.0, 0.0, 0.0]}, "relaxation_volume_Å3": {"PBEsol": -2.9, "r²SCAN": -2.3, "RPBE": -2.8}, "slopes_of_the_formation_energy": {"meV_per_%_of_biaxial_strain": {"(0 0 1)": {"PBEsol": 88, "r²SCAN": 70, "RPBE": 74}}, "meV_per_%_of_strain_under_uniaxial_stress": {"[1 0 0]": {"PBEsol": 32, "r²SCAN": 26, "RPBE": 28}}}, "agreement_of_the_methods": "Each of the defect's volumes and slopes has 3 methods. Of the 3 that aren't close to zero, they agree on every sign, and their range is a median 21% of the largest size.", "series_in_PBEsol": {"hydrostatic_pressure": {"volume_change_%": [-1.5, 0.0, 1.5], "pressure_GPa": [5.41, 0.0, -5.01], "defect": {"change_in_formation_energy_meV": [-98, 0, 90], "mean_distance_from_Co_to_its_12_nearest_Ru_Å": [2.627, 2.641, 2.655]}}, "biaxial_strain_on_(0 0 1)": {"strain_%": [-2.0, -1.0, 0.0, 1.0, 2.0], "stress_GPa": [-16.55, -7.79, 0.0, 6.87, 12.88], "volume_change_per_unit_strain": 1.47, "defect": {"change_in_formation_energy_meV": [-207, -96, 0, 80, 147], "mean_distance_from_Co_to_its_12_nearest_Ru_Å": [2.614, 2.627, 2.641, 2.655, 2.668]}}, "uniaxial_stress_along_[1 0 0]": {"strain_%": [-1.0, 0.0, 1.0], "stress_GPa": [-5.65, 0.0, 5.15], "volume_change_per_unit_strain": 0.54, "defect": {"change_in_formation_energy_meV": [-36, 0, 29], "mean_distance_from_Co_to_its_12_nearest_Ru_Å": [2.636, 2.641, 2.646]}}}, "run_times": ["PBEsol relaxation, in the DFT code (96 atoms): 69 s on 32 vCPUs (AMD EPYC).", "PBEsol relaxation and search for lower states of the perfect supercell, in the DFT code (96 atoms): 78 s on 32 vCPUs (AMD EPYC).", "PBEsol relaxation and search for lower states, in the DFT code (96 atoms): 331 s on 32 vCPUs (AMD EPYC).", "PBEsol relaxations and searches for lower states under strain of the perfect supercell, in the DFT code, 3 runs (96 atoms): 152 to 347 s each on 32 vCPUs (AMD EPYC).", "PBEsol relaxations and searches for lower states under strain, in the DFT code, 3 runs (96 atoms): 505 to 941 s each on 32 vCPUs (AMD EPYC).", "r²SCAN relaxation and search for lower states of the perfect supercell, in the DFT code (96 atoms): 157 s on 32 vCPUs (AMD EPYC).", "r²SCAN relaxation and search for lower states, in the DFT code (96 atoms): 605 s on 32 vCPUs (Intel Xeon).", "RPBE relaxation and search for lower states of the perfect supercell, in the DFT code (96 atoms): 71 s on 32 vCPUs (AMD EPYC).", "RPBE relaxation and search for lower states, in the DFT code (96 atoms): 533 s on 32 vCPUs (AMD EPYC)."]}